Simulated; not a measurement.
{"formula": "SrAg(CO3)2", "space_group": "C2/c", "property": "band gap and magnetic moments under pressure", "method": {"name": "r²SCAN, from cells of slightly less and more volume with the shape and atoms relaxed, at 0 K", "program": "dft", "known_error": "In our tests of r²SCAN on nine mostly stiff crystals without moments, the gap's dE/d ln V was on average 1.0 eV from the measured one and its dE/dP 7 meV per GPa, though a soft crystal's error per GPa can be many times that, and those tests say nothing of a magnet's slopes."}, "notes": ["The remaining notes are on the crystal's structure and ground state.", "r²SCAN can choose the wrong magnetic order, or give one to a crystal that really has none."], "caution": "Some of these results are doubtful; see the notes after them.", "values": {"gap_slope_with_pressure_meV_per_GPa": -38.7, "gap_slope_with_log_volume_eV": 1.55, "least_direct_gap_slope_with_log_volume_eV": 0.91, "log_moment_slope_with_log_volume": 1.35, "hydrostatic_bulk_modulus_GPa": 40.2}, "structure": {"cell": {"a": 7.885, "b": 10.71, "c": 6.929, "beta": 111.9}, "sites": [["Ag", "4e", 0, 0.1122, 0.25], ["Sr", "4e", 0, 0.5885, 0.25], ["C", "8f", 0.2487, 0.3484, 0.2832], ["O", "8f", 0.1243, 0.3987, 0.1281], ["O", "8f", 0.1477, 0.076, 0.5754], ["O", "8f", 0.2281, 0.2694, 0.7013]], "relaxed_in": "r²SCAN", "starting_structure": "a calculated one from the Alexandria database"}, "ground_state": {"method": "r²SCAN", "program": "dft", "energy_above_hull_meV_per_atom": 69, "band_gap_eV": 0.36, "magnetic_order": "antiferromagnetic"}, "notes_on_the_results": {"notes": ["With 1% less and more volume (steps of 0.01 in ln V), and the shape and atoms relaxed, in the same magnetic order, the pressure changes by +0.41 and −0.39 GPa, which is a bulk modulus of 40.2 GPa. Each 1% of volume changes a by 0.83%, b by 0.11% and c by 0.27%, and the angles too.", "The r²SCAN gap changes by −15 meV when squeezed and by +16 meV when stretched, so dE/d ln V is 1.55 eV and dE/dP is −38.7 meV per GPa.", "The least direct gap changes by −9 meV when squeezed and by +9 meV when stretched, so its dE/d ln V is 0.91 eV and its dE/dP is −22.6 meV per GPa.", "The integral of the spin density's size, which is 0.08 μB per atom, changes by −1.32% when squeezed and by +1.38% when stretched, so d ln m/d ln V is 1.35.", "Its elastic constants didn't settle whether the structure is mechanically stable, and these results are for it with its symmetry kept.", "A slope of under 1 eV in the volume is within the method's error, so even its sign is unsure.", "The remaining notes are on the crystal's structure and ground state.", "Started from a learned potential's guess instead, DFT relaxes the crystal into another form, with space group C2/c and 13.14 Å³ per atom, which is 36 meV per atom lower, and which the energy above the hull doesn't count.", "In r²SCAN, a gap as narrow as this crystal's is often half the real one, or less."]}, "run_times": {"this_property": ["r²SCAN relaxation in a fixed cell, 7 runs (20 atoms, 144 k-points, spin-polarised): from 39 s (2 steps) to 87 s (7 steps) on 16 vCPUs (AMD EPYC), summing to 6.5 min.", "r²SCAN single point with band energies, 3 runs (20 atoms, 144 k-points, bands at 58 k-points, spin-polarised): 33 to 35 s each on 16 vCPUs (AMD EPYC), summing to 1.7 min.", "Together these used 2.2 vCPU-hours."]}}